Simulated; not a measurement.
{"formula": "RbTi2Br9", "space_group": "P2/c", "property": "point defect", "of": {"defect": "F on Br's site", "site": ["Br", "2f", 0.5, 0.4571, 0.25]}, "method": {"name": "HSE06 supercell at one k-point, with the atoms held where r²SCAN+rVV10 left them after a search in PBEsol, and corrected for its size", "program": "VASP 6.6.1, with our DFT code for the band gap and the permittivities, and pydefect 0.10.1 for the correction"}, "notes": ["An electron that might trap itself beside it wasn't sought.", "The remaining notes are on the crystal's structure and ground state.", "The gap of a halide in r²SCAN+rVV10 is typically 25 to 35% too narrow, by our tests."], "caution": "Some of these results are doubtful; see the notes after them.", "values": {"stable_charges": null, "transition_levels": null}, "structure": {"cell": {"a": 9.571, "b": 6.518, "c": 12.564, "beta": 113.09}, "sites": [["Rb", "2e", 0, 0.0856, 0.25], ["Ti", "4g", 0.3233, 0.245, 0.6321], ["Br", "2f", 0.5, 0.4571, 0.25], ["Br", "4g", 0.1067, 0.3985, 0.6534], ["Br", "4g", 0.2036, 0.0782, 0.0553], ["Br", "4g", 0.2944, 0.4022, 0.4541], ["Br", "4g", 0.4112, 0.0904, 0.8443]], "relaxed_in": "r²SCAN+rVV10", "starting_structure": "a guess, made by putting other elements into another crystal's structure, and relaxing or resizing it with learned potentials"}, "ground_state": {"method": "r²SCAN+rVV10", "program": "our DFT code", "energy_above_hull_meV_per_atom": 5, "magnetic_order": "none"}, "notes_on_the_results": {"notes": ["Charges from +2 to −2 were calculated, in a supercell of 48 atoms whose images lie 11.6 Å apart. There, at one mean-value k-point, away from Γ, VASP relaxed 16 defect structures with PBEsol, and then, with r²SCAN+rVV10, the best at each charge that the defect held. A relaxation stops, often at its first step in the second functional, once it is predicted to gain under 4 meV more in the first or 8 meV in the second, and that gain is counted. One that runs out of steps may have up to 50 meV left. The size correction (after Kumagai and Oba) uses a static permittivity of 6.6 to 10.7 by axis. Of three sites it is on the one that is lowest at a charge of 0, by 0.03 and 0.03 eV in PBEsol. Its other charges were started only there, and on another site its levels may differ. Of the five sites that Br has, only three were calculated.", "VASP then ran HSE06 on three of the defect's structures and on the perfect cell, with the atoms held. Those are the states that were stable in r²SCAN or might become so, and the hybrid hasn't tested any other charge. The valence-band top is the perfect cell's highest level, moved by r²SCAN's step from its k-point to the true top, and the gap of 2.7 eV is HSE06's by our DFT code.", "Its levels in HSE06 aren't settled, since the study in r²SCAN, with self-interaction taken out, traps a hole on it, and the hybrid binds it less than that study does, and by under 0.6 eV if at all, on a structure from that study.", "Counting from the valence-band top, the study from r²SCAN+rVV10's energies, in the same gap, has (+1/0) at 0.33 eV. That study's energy at a charge of +1 isn't plain r²SCAN's, whose self-interaction tends to spread a carrier. The trapped hole's energy is taken from its orbital, as calculated in the same structure without that carrier. Not all of that study's levels are settled.", "These further numbers aren't settled. By HSE06's own states, at +1 and 0, (+1/0) lies 0.09 eV inside the valence band, and the charge is 0 throughout the gap. At a charge of +1 another structure lies 0.05 eV lower, but there a carrier has a wide orbital, which in so small a cell gains too much by exchange with itself."], "on_the_method": {"known_error": "This sort of defect wasn't checked systematically, but donors' levels deeper than 0.1 eV were 0.3 eV from measured ones on average, and anion vacancies' 0.5 eV."}}, "run_times": {"this_property": ["Our DFT code, r²SCAN single point (24 atoms, 12 k-points): 10 s on 4 vCPUs (Intel Xeon).", "Our DFT code, r²SCAN single point (24 atoms, 60 k-points): 14 s on 16 vCPUs (Intel Xeon).", "Our DFT code, r²SCAN single point with band energies, 4 runs (24 atoms): from 10 s (45 k-points, bands at 4 k-points) to 16 s (12 k-points, bands at 55 k-points) on 16 vCPUs, summing to 54 s.", "Our DFT code, HSE06 single point with band energies (24 atoms, 12 k-points, bands at 3 k-points): 2.4 min on 32 vCPUs (Intel Xeon).", "Our DFT code, r²SCAN DFPT Γ-point phonons, permittivity and Born charges with their ground state (24 atoms, 24 k-points, further k-points of its own for the field's response): 94 s on 16 vCPUs (AMD EPYC).", "pydefect, finite-size charge corrections, 21 runs: 2 to 6 s each on 4 vCPUs, summing to 66 s.", "Its runs, timed or not, include those on the perfect crystal, and the semilocal search for the defect's structures."]}}